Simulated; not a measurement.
{"formula": "Cs2ZnGe3S8", "space_group": "P2_1/c", "property": "the gap in a hybrid made for molecules, with unscreened exchange at long range", "method": {"name": "a long-range corrected hybrid, starting from the crystal as relaxed in r²SCAN+rVV10", "program": "dft", "settings": {"hybrid": "LC-wPBE"}, "run_in": "LC-ωPBE", "as_run": ["The DFT code calculated the crystal as relaxed in r²SCAN+rVV10, with no atom moved, in LC-ωPBE, which has no exact exchange at short range and 100% at long range, on PBE."], "in_general": "CAM-B3LYP (Yanai et al., 2004) and LC-ωPBE (Vydrov and Scuseria, 2006) lack a crystal's screening. Spin–orbit coupling and zero-point motion are left out. Allowing for those, in our tests CAM-B3LYP's gaps were 1 to 3 eV too wide in semiconductors and main-group oxides, and LC-ωPBE's 4 to 5, reaching 5 and 7 with partly filled d shells. CAM-B3LYP was within about 1 eV in alkali halides and alkaline-earth fluorides. The DFT code gives the levels and the moments. Our own scripts find the band edges, taking levels between the k-mesh's points from a like hybrid of shorter range."}, "notes": ["The DFT code calculated the crystal as relaxed in r²SCAN+rVV10, with no atom moved, in LC-ωPBE, which has no exact exchange at short range and 100% at long range, on PBE."], "values": {"band_gap_by_LC-ωPBE_in_eV": 8.26}, "structure": {"cell": {"a": 7.254, "b": 16.974, "c": 15.147, "beta": 125.58}, "sites": [["Cs", "4e", 0.1738, 0.0588, 0.3909], ["Cs", "4e", 0.2118, 0.6523, 0.4404], ["Zn", "4e", 0.1977, 0.1462, 0.7375], ["Ge", "4e", 0.3107, 0.6467, 0.7697], ["Ge", "4e", 0.4689, 0.0217, 0.1966], ["Ge", "4e", 0.4718, 0.6843, 0.207], ["S", "4e", 0.1984, 0.6453, 0.8757], ["S", "4e", 0.1578, 0.5433, 0.6508], ["S", "4e", 0.157, 0.7501, 0.1521], ["S", "4e", 0.3261, 0.0333, 0.8474], ["S", "4e", 0.317, 0.2358, 0.3357], ["S", "4e", 0.3515, 0.1417, 0.12], ["S", "4e", 0.3463, 0.5638, 0.1297], ["S", "4e", 0.32, 0.1483, 0.6264]], "relaxed_in": "r²SCAN+rVV10", "starting_structure": "a calculated one from the Open Quantum Materials Database"}, "notes_on_the_results": {"notes": ["Band gap (LC-ωPBE): 8.26 eV, indirect, from a point near k = (0.5, 0, −0.72) to Γ. The least direct gap is 8.32 eV, at Γ. r²SCAN+rVV10's own gap is 2.41 eV, and its least direct gap is 2.47 eV. Here k is in the reciprocal axes of the conventional cell."]}, "run_times": {"this_calculation": ["LC-ωPBE single point (56 atoms, 4 k-points): 4.8 min on 32 vCPUs (Intel Xeon).", "The DFT code, double-range-separated hybrid single point with band energies (56 atoms, 4 k-points, bands at 7 k-points): 2.4 h on 32 vCPUs (Intel Xeon).", "Together these used 80 vCPU-hours."]}}